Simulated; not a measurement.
{"formula": "Sr4BiNTe", "space_group": "I4mm", "property": "lattice thermal conductivity", "of": {"temperature_K": 600}, "method": {"name": "the phonons' Boltzmann equation with three-phonon, four-phonon and isotope scattering, and wave-like tunnelling between branches, on forces from r²SCAN+rVV10", "program": "The DFT code, phono3py 4.13 and FourPhonon 1.3, with our own scripts for the force constants", "known_error": "In our test of r²SCAN near 300 K on 7 crystals with such strongly damped phonons, it was typically a factor of 1.4 from the measured value, and mostly too low."}, "notes": ["The crystal is taken as perfectly ordered, and any mixing of its elements on one kind of site, as in a solid solution, would usually lower the conductivity, and greatly if their masses differ widely.", "The conductivity is a mean over directions, for the perfect lattice as it is at 0 K, whether or not that survives to this temperature.", "The force constants were fitted to the forces in 148 randomly displaced supercells, with Born charges found by perturbation theory with r²SCAN.", "The strongest bonds set the cubic forces' share, which says little of a loosely held atom.", "The carriers' medians are weighted by the heat that each mode carries, and that of the free path needn't be the product of the other two. These medians follow whichever modes still carry the heat, so more scattering can raise them.", "Branches are counted from the lowest at each wavevector.", "The phonons' mesh has 1,690 wavevectors, and a listed mode's share of the heat is that of all its equivalent wavevectors together. The modes nearest Γ also stand for the longer waves that the mesh misses, so their shares, and those of the lowest frequencies, depend on the mesh. The four-phonon rates are sampled at random, so the lifetime and share of a mode that is scattered mostly that way can be far off.", "Tunnelling between branches is in the conductivity, and is left out of the shares of the heat and of the medians.", "An element's sites are numbered in the order in which the structure lists them.", "Wavevectors q are in the reciprocal axes of the conventional cell.", "The vibrations are calculated without spin–orbit coupling, which can shift them with such heavy atoms.", "The remaining notes are on the crystal's structure and ground state.", "Without spin–orbit coupling, the gap in r²SCAN+rVV10 of a compound of Pb, Bi or Po can be far wider than the real one, as it is in PbTe and Bi₂Te₃.", "With spin–orbit coupling a gap in r²SCAN+rVV10 is usually too narrow, so it needn't be nearer the real one than the gap without."], "caution": "Some of these results are doubtful; see the notes after them.", "values": {"conductivity_W_per_m_K": 0.96, "conductivity_by_axis_W_per_m_K": {"a": 1.1, "b": 1.1, "c": 0.62}, "isotopically_pure_conductivity_W_per_m_K": 0.96, "conductivity_in_100_nm_grains_W_per_m_K": 0.8, "conductivity_by_axis_within_one_100_nm_grain_W_per_m_K": {"a": 0.99, "b": 0.99, "c": 0.43}, "frequency_below_which_heat_is_carried_in_100_nm_grains_cm-1": {"50%": 47, "90%": 348}, "percent_of_heat_by_the_lowest_three_branches_in_100_nm_grains": 59, "lattice_thermal_diffusivity_mm2_per_s": 0.74, "isochoric_heat_capacity_MJ_per_m3_K": 1.3, "heat_carriers": {"median_free_path_nm": 9.2, "median_speed_km_per_s": 1.9, "median_lifetime_ps": 4.6, "percent_of_heat_capacity_that_carries_half_the_heat": 1.5}, "frequency_below_which_heat_is_carried_cm-1": {"50%": 39, "90%": 304}, "percent_of_heat_by_frequency_cm-1": {"0 to 50": 62, "50 to 100": 13, "100 to 150": 10, "150 to 200": 4, "200 to 250": 1, "250 to 300": 0, "300 to 350": 2, "350 to 400": 6, "over 400": 2}, "percent_of_heat_by_branch": {"1": 24, "2": 23, "3": 19, "4": 1, "5": 1, "6": 1, "7 to 21": 31}, "modes_that_carry_the_most_heat": [{"branch": 1, "at": "q = (1/13, 0, 0)", "equivalent_wavevectors": 4, "frequency_cm-1": 10, "speed_km_per_s": 2.0, "lifetime_ps": 110, "percent_of_heat": 4.9}, {"branch": 1, "at": "q = (0, 0, 1/5)", "equivalent_wavevectors": 2, "frequency_cm-1": 7, "speed_km_per_s": 1.9, "lifetime_ps": 230, "percent_of_heat": 3.0}, {"branch": 2, "at": "q = (0, 0, 1/5)", "equivalent_wavevectors": 2, "frequency_cm-1": 7, "speed_km_per_s": 1.9, "lifetime_ps": 230, "percent_of_heat": 3.0}, {"branch": 3, "at": "q = (1/13, 0, 1/5)", "equivalent_wavevectors": 8, "frequency_cm-1": 23, "speed_km_per_s": 3.5, "lifetime_ps": 13, "percent_of_heat": 2.8}, {"branch": 3, "at": "q = (1/13, 1/13, 1/5)", "equivalent_wavevectors": 8, "frequency_cm-1": 30, "speed_km_per_s": 3.4, "lifetime_ps": 11, "percent_of_heat": 1.9}, {"branch": 3, "at": "q = (1/13, 0, 0)", "equivalent_wavevectors": 4, "frequency_cm-1": 20, "speed_km_per_s": 3.7, "lifetime_ps": 12, "percent_of_heat": 1.9}, {"branch": 2, "at": "q = (1/13, 0, 1/5)", "equivalent_wavevectors": 8, "frequency_cm-1": 14, "speed_km_per_s": 2.2, "lifetime_ps": 18, "percent_of_heat": 1.5}, {"branch": 1, "at": "q = (1/13, 1/13, 0)", "equivalent_wavevectors": 4, "frequency_cm-1": 14, "speed_km_per_s": 1.9, "lifetime_ps": 42, "percent_of_heat": 1.4}], "heat_capacity_weighted_anharmonic_linewidth_percent_of_frequency": 5.8, "that_linewidth_without_four_phonon_scattering_percent": 3.1, "cubic_forces_at_classical_thermal_displacements_percent_of_harmonic": 24, "four_phonon_percent_of_heat_carrying_phonons_scattering": 21, "tunnelling_percent_of_conductivity": 15}, "structure": {"cell": {"a": 5.073, "c": 17.073}, "sites": [["Sr", "2a", 0, 0, 0], ["Sr", "2a", 0, 0, 0.3198], ["Sr", "4b", 0, 0.5, 0.1603], ["Bi", "2a", 0, 0, 0.8003], ["N", "2a", 0, 0, 0.1457], ["Te", "2a", 0, 0, 0.5173]], "relaxed_in": "r²SCAN+rVV10", "starting_structure": "a calculated one, made by putting other elements into a structure from the Materials Project or the Crystallography Open Database and relaxing it with the learned potential PET-OMat"}, "ground_state": {"method": "r²SCAN+rVV10", "program": "dft", "energy_above_hull_meV_per_atom": 31, "magnetic_order": "none"}, "notes_on_the_results": {"notes": ["The conductivity would be 31% higher without four-phonon scattering, and 2% lower in the relaxation-time approximation.", "Our own correction for the longest sound waves, which phono3py's mesh samples poorly, gives 8% of the conductivity.", "The grains' walls are taken to scatter every phonon. The conductivity in grains includes 0.14 W/(m K) of tunnelling, which was calculated again with the walls' scattering added to the modes' widths. The values by axis within one grain include tunnelling.", "Tunnelling isn't calculated again for the mean values without four-phonon scattering and with one isotope of each element, but is held at 0.14 W/(m K).", "By the fitted force constants, the lowest optical mode at Γ is 60 cm⁻¹, moving the atoms mostly perpendicular to c, with 45% of its kinetic energy on Bi, 32% on Te and 22% on Sr (20% on Sr1); and the lowest mode of the waves that double the cell, at the zone-boundary point q = (0, 0, 1), is 26 cm⁻¹, moving the atoms mostly perpendicular to c, with 46% of its kinetic energy on Sr (27% on Sr3), 37% on Bi and 15% on Te. Under 40 cm⁻¹ the fit can be off by tens of cm⁻¹, and can hide a weak instability. A mode can be low because its atoms are heavy, so these shares needn't show which atom is held most loosely.", "At 600 K its phonons are strongly damped. Heat then also shifts their frequencies, which is left out, and can change the value by a third or more.", "A separate calculation of its harmonic spectrum, by frozen waves, found no imaginary mode at its own wavevectors."]}, "run_times": {"this_property": ["Drawing of randomly displaced supercells: 1 s on 4 vCPUs (AMD EPYC).", "r²SCAN+rVV10 single point, 120 runs: from 7 s (28 atoms, 8 k-points) to 19 s (35 atoms, 12 k-points) on 16 vCPUs (AMD EPYC), summing to 25 min.", "r²SCAN+rVV10 single point, 32 runs (21 atoms, 12 k-points): 21 to 26 s each on 4 vCPUs (AMD EPYC), summing to 13 min.", "r²SCAN DFPT permittivity and Born charges with their ground state (7 atoms, 100 k-points, further k-points of its own for the field's response): 25 s on 16 vCPUs (AMD EPYC).", "phono3py and FourPhonon, phonon Boltzmann transport with three-phonon scattering and randomly sampled four-phonon processes, after a fit of force constants to given forces (7 atoms, 1,690 three-phonon q-points): 3.2 min on 16 vCPUs (AMD EPYC).", "Together these used 8.4 vCPU-hours."]}}